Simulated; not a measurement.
{"formula": "CaAu2GaAl", "space_group": "I-4m2", "property": "electric field gradients and quadrupole couplings", "method": {"name": "r²SCAN", "program": "dft", "known_error": "These runs use's own PAW data, which differ from the ground state's."}, "notes": ["The gradients are for atoms at rest. Vzz is the tensor's principal value of largest size. A coupling is the size of eQVzz/h, for the isotope's tabulated quadrupole moment Q (Stone, IAEA, INDC(NDS)-0833, 2021).", "Spin–orbit coupling is left out, which can move the gradients at and beside Au. In our tests it moved some heavy elements' by next to nothing, and Bi's in Bi₂Se₃ by over half."], "caution": "Some of these results are doubtful; see the notes after them.", "structure": {"cell": {"a": 4.198, "c": 11.538}, "sites": [["Ca", "2a", 0, 0, 0], ["Au", "4e", 0, 0, 0.3807], ["Ga", "2c", 0, 0.5, 0.25], ["Al", "2d", 0, 0.5, 0.75]], "relaxed_in": "r²SCAN", "starting_structure": "a calculated one from the Alexandria database"}, "values": {"sites": {"Ca": {"Vzz_1e21_V_per_m2": 2.17, "asymmetry": 0.0, "isotope": "43Ca", "quadrupole_coupling_size_MHz": 2.14, "highest_NQR_line_MHz": 0.459}, "Au": {"Vzz_1e21_V_per_m2": -9.01, "asymmetry": 0.21, "Vzz_axis": "along c (towards a neighbouring Au)", "isotope": "197Au", "quadrupole_coupling_size_MHz": 119, "highest_NQR_line_MHz": 60.0}, "Ga": {"Vzz_1e21_V_per_m2": -1.22, "asymmetry": 0.0, "isotope": "69Ga", "quadrupole_coupling_size_MHz": 5.05, "highest_NQR_line_MHz": 2.52}, "Al": {"Vzz_1e21_V_per_m2": -0.97, "asymmetry": 0.0, "isotope": "27Al", "quadrupole_coupling_size_MHz": 3.44, "highest_NQR_line_MHz": 1.03}}}, "ground_state": {"method": "r²SCAN", "program": "dft", "energy_above_hull_meV_per_atom": 26, "magnetic_order": "none"}, "notes_on_the_results": {"notes": ["By Löwdin's projections in the DFT code, Au's d orbitals hold 9.59 electrons, and dxy + dx²−y² − (dxz + dyz)/2 − dz² is −0.02, with z along the axis of Vzz. These counts move charge from anions to cations, so they compare only between sites with like neighbours, and to about 0.03 electron. A positive imbalance makes Vzz more positive, but uneven p orbitals, which aren't counted, often outweigh it.", "The gradient at Au is less sure than the known error says. Those of linear gold(I) were 11 to 38% too small, and those of square-planar gold(III) up to 1.9 mm/s off, most of all where the measured one is near zero.", "At Ca, Ga and Al, a coarser mesh of k-points may change the gradient by up to a quarter, or by 0.04 × 10²¹ V/m² where it is small.", "The remaining notes are on the crystal's structure and ground state.", "Another structure of this formula, one from OQMD in space group P4/nmm, lies 25 meV per atom below the crystal."]}, "run_times": {"this_property": ["r²SCAN single point with electric field gradients (5 atoms, 4,000 k-points): 71 s on 4 vCPUs (Intel Xeon).", "r²SCAN single point with electric field gradients on a coarser k-mesh as a check (5 atoms, 1,944 k-points): 34 s on 4 vCPUs (Intel Xeon).", "r²SCAN single point (5 atoms, 864 k-points): 20 s on 4 vCPUs (AMD EPYC).", "Together these used 8.3 vCPU-minutes."]}}